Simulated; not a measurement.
{"formula": "HfZrMnCo", "space_group": "F-43m", "property": "optical response and colour of a metal", "method": {"name": "r²SCAN", "program": "dft", "known_error": "In our tests on 21 metals, its reflectance near 633 nm missed the measured one by 4 percentage points in the median, but by 19 to 28 in copper, TiN and AuAl₂, and in an earlier test by 38 in VN."}, "notes": ["The spectrum is that of independent particles, without local fields or spin–orbit coupling. The free electrons' damping isn't calculated, but taken as 0.1 eV. The transitions between bands are smeared by 0.1 eV, and their lifetimes, which would smooth peaks and dips, are left out.", "A reflectance is a flat surface's at normal incidence, and the colour is that of its mirror reflection in daylight. They and ε are means over polarisations. The film is free-standing and has that mean ε, and the sunlight is AM1.5G. The sphere is far smaller than the wavelength, and a value for a range is a mean over photon energy. The dip is the lowest clear local minimum from 390 to 750 nm, and its place is only rough.", "These are the figures of the magnetic order that is given, and can change much with that order. The plasma energy and colour can be far off if the moments are false. Its magnetic order, with its orbitals, has less symmetry than the structure, and so adds to any difference between polarisations. Domains, or warmth, would average that part out.", "The lowest plasmon is taken as the first energy at which ε₁ rises through zero with an ε₂ under 2, or under 5 if that zero is sharp. The strongest peak of energy loss can lie far higher. Over 8 eV ε₁ often grazes zero, so the plasmon can be many eV wide, and another zero could have counted. Its energy hasn't been tested against measurement.", "The remaining notes are on the crystal's structure and ground state.", "r²SCAN puts the magnetic metals Cr, Fe and Co too low in energy beside many of their compounds, so one that has been made can seem unstable, most of all where that element is among its competing phases.", "r²SCAN can give a metal moments that are too large, or that the real one lacks, and can choose the wrong order."], "caution": "The crystal's structure or ground state is in some doubt; see the notes after the results.", "values": {"unscreened_plasma_energy_of_free_electrons_eV": 3.48, "lowest_plasmon_eV": 18.68, "interband_onset_eV": null, "reflectance_percent": {"450 nm": 51, "550 nm": 51, "633 nm": 50, "650 nm": 50}, "permittivity_at_633_nm": {"ε1": 5.2, "ε2": 20}, "dip_in_reflectance": {"wavelength_nm": 610, "reflectance_percent": 49}, "interband_ε2": {"0.5 eV": 46, "0.75 eV": 40, "1 eV": 41, "1.25 eV": 38, "1.5 eV": 30, "2 eV": 20, "3 eV": 22, "5 eV": 11}, "colour_CIELAB": {"L*": 76, "a*": -1, "b*": -1, "C*": 1}, "sunlight_absorbed_by_an_opaque_piece_percent": 44, "daylight_through_a_10_nm_film_percent": 21, "width_of_hyperbolic_range_eV": null, "absorption_of_a_small_sphere_in_water_um2_per_um3": {"400 to 700 nm": 11, "700 to 1350 nm": 4.3}, "mean_interband_ε2_from_800_to_2500_nm": 39}, "structure": {"cell": {"a": 6.33}, "sites": [["Hf", "4a", 0, 0, 0], ["Zr", "4b", 0.5, 0.5, 0.5], ["Mn", "4c", 0.25, 0.25, 0.25], ["Co", "4d", 0.75, 0.75, 0.75]], "relaxed_in": "r²SCAN", "starting_structure": "a calculated one from the Alexandria database"}, "ground_state": {"method": "r²SCAN", "program": "dft", "energy_above_hull_meV_per_atom": 129, "magnetic_order": "antiferromagnetic"}, "notes_on_the_results": {"notes": ["The mean ε₁ first rises through zero at 0.50 eV, but with an ε₂ of 55 that is too damped to count as a plasmon. The lowest zero that is sharp, or has little loss, is the plasmon at 18.68 eV.", "The mean ε₂ of the transitions between bands is already over 1 at 0.3 eV, the lowest energy that is looked at, so no onset is given. A clear window, in which it stays under 1 just above the plasmon, is looked for only where the plasmon lies under 5 eV.", "At 633 nm, depending on the polarisation, the reflectance runs from 48 to 52%, a contrast of 4 points.", "The absorption of a small sphere of it in water has no strong, clear peak between 0.5 and 5 eV, but rises to 49 μm² per μm³ by 5 eV. The sphere's plasmon needs ε₁ near −3.5 and a small ε₂.", "From 3.17 eV to 3.51 eV, ε₁ is negative for one polarisation and positive for another, and that is the widest of several such stretches. But to count as hyperbolic it has to be larger in size than ε₂ in both, and no such range is 0.05 eV wide. Within that stretch it comes nearest at 3.20 eV, where ε is −0.57 + 20i along c and 0.48 + 20i along b.", "The order of its spins splits polarisations that the structure makes alike, so its contrast between polarisations and any hyperbolic range may owe something to that order, and aren't given as values.", "The remaining notes are on the crystal's structure and ground state.", "In its magnetic order, a distortion strains the crystal by up to 0.2%, which is averaged out in the structure that is given."]}, "run_times": {"this_property": ["r²SCAN single point with independent-particle optics (8 atoms, 720 k-points, 180-point k-mesh for the optics, 151 bands, k·p interpolation between the k-points, spin-polarised): 5.1 min on 4 vCPUs (Intel Xeon)."]}}